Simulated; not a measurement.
{"formula": "Ti4CuSi4", "space_group": "C2/m", "property": "electric field gradients and quadrupole couplings", "method": {"name": "r²SCAN", "program": "dft", "known_error": "In our tests on 74 crystals, 83 quadrupole couplings of various elements lay typically 10% from the measured ones, and within 25% four times in five, though small ones can be far off."}, "notes": ["The gradients are for atoms at rest. Vzz is the tensor's principal value of largest size. A coupling is the size of eQVzz/h, for the isotope's tabulated quadrupole moment Q (Stone, IAEA, INDC(NDS)-0833, 2021). A site's number counts its element's sites in the structure's order."], "values": {"sites": {"Ti1": {"Vzz_1e21_V_per_m2": -1.99, "asymmetry": 0.58, "isotope": "49Ti", "quadrupole_coupling_size_MHz": 11.9, "highest_NQR_line_MHz": 2.45}, "Ti2": {"Vzz_1e21_V_per_m2": -1.42, "asymmetry": 0.42, "isotope": "49Ti", "quadrupole_coupling_size_MHz": 8.46, "highest_NQR_line_MHz": 1.78}, "Cu": {"Vzz_1e21_V_per_m2": -2.76, "asymmetry": 0.06, "Vzz_axis": "at 88° to its shortest bond (to Si)", "isotope": "63Cu", "quadrupole_coupling_size_MHz": 14.7, "highest_NQR_line_MHz": 7.35}, "Si1": {"Vzz_1e21_V_per_m2": -1.07, "asymmetry": 0.34}, "Si2": {"Vzz_1e21_V_per_m2": 3.61, "asymmetry": 0.25}}}, "structure": {"cell": {"a": 9.222, "b": 3.618, "c": 8.318, "beta": 110.16}, "sites": [["Ti", "4i", 0.1019, 0, 0.3789], ["Ti", "4i", 0.2448, 0, 0.8409], ["Cu", "2a", 0, 0, 0], ["Si", "4i", 0.3786, 0, 0.388], ["Si", "4i", 0.4606, 0, 0.15]], "relaxed_in": "r²SCAN", "starting_structure": "a guess, made by putting other elements into another crystal's structure, and relaxing or resizing it with learned potentials"}, "ground_state": {"method": "r²SCAN", "program": "dft", "energy_above_hull_meV_per_atom": 12, "magnetic_order": "none"}, "notes_on_the_results": {"notes": ["By Löwdin's projections, Cu's d orbitals hold 9.65 electrons, and dxy + dx²−y² − (dxz + dyz)/2 − dz² is −0.08, with z along the axis of Vzz. These counts move charge from anions to cations, so they compare only between sites with like neighbours, and to about 0.03 electron. A positive imbalance makes Vzz more positive, but uneven p orbitals, which aren't counted, often outweigh it.", "At Ti1, Ti2, Si1 and Si2, a coarser mesh of k-points may change the gradient by up to a quarter, or by 0.04 × 10²¹ V/m² where it is small."]}, "run_times": {"this_property": ["r²SCAN single point with electric field gradients, 2 runs (9 atoms): 17 s (1,512 k-points) and 34 s (3,240 k-points) on 16 vCPUs (AMD EPYC).", "r²SCAN single point (9 atoms, 675 k-points): 12 s on 16 vCPUs (AMD EPYC).", "Together these used 17 vCPU-minutes."]}}